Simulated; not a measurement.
{"formula": "RbNaHg2Br6", "space_group": "R-3", "property": "effective masses", "method": {"name": "r²SCAN+rVV10 without spin–orbit coupling or phonons, as the bare bands' conductivity masses, averaged over each edge's carriers at 300 K", "program": "Our DFT code and BoltzTraP2 26.3.1", "known_error": "We have no test on bands as narrow as its holes', whose masses depend strongly on the functional, and whose real carriers often hop as small polarons, while in our tests the electrons' masses of 12 semiconductors were 8% off HSE06's."}, "notes": ["A carrier's mass is the harmonic mean over directions.", "The distance to the next band is the least at one k-point, among the states within 0.1 eV of the edge.", "Spin–orbit coupling on its heavy atoms can change the masses markedly.", "Spin–orbit coupling splits a degenerate valence top, and can make the holes' density-of-states mass lighter.", "Values are capped at 50 mₑ. A heavier mass is only rough, and the interpolation's noise can make it far too light.", "Coordinates of k are in the reciprocal axes of the conventional cell.", "The remaining notes are on the crystal's structure and ground state.", "The gap of a halide in r²SCAN+rVV10 is typically 25 to 35% too narrow, by our tests.", "With spin–orbit coupling a gap in r²SCAN+rVV10 is usually too narrow, so it needn't be nearer the real one than the gap without."], "caution": "The crystal's structure or ground state is in some doubt; see the notes after the results.", "structure": {"cell": {"a": 7.08, "c": 24.668}, "sites": [["Rb", "3a", 0, 0, 0], ["Na", "3b", 0, 0, 0.5], ["Hg", "6c", 0, 0, 0.168], ["Br", "18f", -0.0003, 0.343, 0.4348]], "relaxed_in": "r²SCAN+rVV10", "starting_structure": "a calculated one from the Alexandria database"}, "values": {"electron_mass_mₑ": 0.57, "electron_masses_by_direction_mₑ": {"in the ab plane": 0.51, "along c": 0.75}, "electron_density_of_states_mass_mₑ": 0.55, "effective_density_of_conduction_states_at_300_K_per_cm3": 1e+19, "conduction_bottom_at": "Γ", "distance_to_the_next_conduction_band_eV": 0.61, "hole_mass_mₑ": 3.8, "hole_masses_by_direction_mₑ": {"in the ab plane": 2.5, "along c": "over 50"}, "hole_density_of_states_mass_mₑ": 9.5, "effective_density_of_valence_states_at_300_K_per_cm3": 7.3e+20, "valence_top_at": "zone-boundary point k = (0, 0, 1.5)", "distance_to_the_next_valence_band_eV": 0.0}, "ground_state": {"method": "r²SCAN+rVV10", "program": "our DFT code", "energy_above_hull_meV_per_atom": 47, "magnetic_order": "none"}, "repeats": [{"of": "a calculation of effective masses", "report": ["Carrier masses, on the structure that our DFT code relaxed, by BoltzTraP2 on VASP's bands in r²SCAN+rVV10 without spin–orbit coupling, whose gap is 2.55 eV. They are averaged over the carriers in all of a band edge's valleys at 300 K, with one relaxation time. Below, k is in the reciprocal axes of the conventional cell.", "Electrons, whose edge lies at Γ: 0.51 mₑ in the ab plane and 0.76 along c, with a harmonic mean of 0.57. Their density-of-states mass, with all bands and valleys, is 0.55 mₑ. At the edge's own wavevector, the next band lies 0.74 eV higher. Among the states within 0.1 eV of the edge, that vertical distance falls to about 0.61 eV.", "Holes, whose edge lies at the zone-boundary point k = (0, 0, 1.5): 2.56 mₑ in the ab plane and 130 along c, with a harmonic mean of 3.80. Their density-of-states mass, with all bands and valleys, is 9.49 mₑ. Two bands meet at the edge, to within 5 meV.", "A mass over 50 mₑ is only rough, and the interpolation's noise can make it far too light.", "Each run chooses its own uniform k-mesh, which here has 196 points, so part of any difference from another run may be the mesh's."], "run_times": {"this_calculation": ["BoltzTraP2, band interpolation and Boltzmann transport (10 atoms, 5 bands, 531 irreducible k-points): 5 s on 4 vCPUs (Intel Xeon)."]}}], "notes_on_the_results": {"notes": ["Holes, whose edge lies at the zone-boundary point k = (0, 0, 1.5): 2.54 mₑ in the ab plane and 130 along c, with a harmonic mean of 3.78. Their density-of-states mass, with all bands and valleys, is 9.45 mₑ. Two bands meet at the edge, to within 5 meV.", "The remaining notes are on the crystal's structure and ground state.", "The crystal's relaxation moved far from the starting structure."]}, "run_times": {"this_property": ["Our DFT code, r²SCAN+rVV10 single point with band energies (10 atoms, 25 k-points, bands at 35 k-points): 26 s on 4 vCPUs (Intel Xeon).", "Our DFT code, r²SCAN+rVV10 single point with band energies, 4 runs (10 atoms, 25 k-points): from 14 s (bands at 265 k-points) to 20 s (bands at 255 k-points) on 16 vCPUs (Intel Xeon), summing to 69 s.", "BoltzTraP2, band interpolation and Boltzmann transport (10 atoms, 5 bands, 531 irreducible k-points): 4 s on 4 vCPUs (AMD EPYC).", "Together these used 20 vCPU-minutes."]}}